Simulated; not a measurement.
{"material": "amorphous Si₂N₂O", "defect": "P in place of Si", "method": "These results are calculated by density functional theory, in the hybrid HSE06 unless a key names another functional. The film is modelled by 6 periodic cells, with no surface, which were chosen from 32 for a low energy, a wide gap and few dangling bonds. First the learned potential PET-MAD-S 1.6 quenched 1 from the melt at about 60 K/ps, with springs to keep hot anions from pairing; learned NEP potentials quenched 5 from the melt at about 4 K/ps and a chosen density, with springs against gas molecules, and the learned PET-MAD-S 1.6 annealed those. r²SCAN then aged each by keeping whichever of over 100 local disturbances lowered it, and r²SCAN+rVV10 relaxed it to zero stress. Plain r²SCAN then relaxed its atoms once more. Each site is a random Si atom of a cell. The film only relaxes about the defect, and isn't melted or annealed with it, so an impurity that was there during growth may be bonded otherwise. Our plane-wave PAW DFT code relaxed each charge at fixed volume and spin, first in r²SCAN (500 eV) from distorted starts and from the neighbouring charges' structures, and then in HSE06 (450 eV) from the best of those, at the k-point (¼, ¼, ¼), with Γ too for the band edges. Spin–orbit coupling and zero-point motion are left out. Charged cells have Kumagai and Oba's correction, and vertical levels that of Gake et al., both in our own code, with the film's dielectric constants from perturbation theory in r²SCAN, at Γ in one to three of its cells.", "known_error": "In our tests, mostly on vacancies, H and main-group guests in oxides and nitrides, a site's thermodynamic level in HSE06 moved by 0.05 eV in VASP at the same structures (root mean square), by 0.2 in a cell four times as large, and by 0.2 with 60% more starts, which moved a mean of six sites by 0.1. Most hardly moved, and a few by 1 eV or more. Those starts moved HSE06's vertical levels by 0.4 eV, and formation energies in both HSE06 and r²SCAN by 0.2, apart from two sites in Si₃N₄. Where we compared them, HSE06's gaps of such cells lay from about 1.5 eV under measured ones (SiO₂ and AlN) to about 1 over (Nb₂O₅), so whether a level near an edge is in a real film's gap isn't settled.", "check_against_measurements": "We found no measured level of an identified defect in an amorphous nitride. In HSE06, eleven vertical levels in amorphous oxides were 0.9 eV from measured absorption, photoemission and detrapping energies (root mean square), which misses our bar of 0.6, though an absorption also has the attraction that these leave out. The error in a change was 1.2 eV, against 2.1 for predicting none. HSE06's thermodynamic levels in two silicate glasses failed against redox potentials in melts: under 80% of pairs were in order, and changes were worse than predicting none. A melt compensates each charge and these cells don't, and the errors follow the defect's charge, by about 1 eV for each unit.", "warnings": [], "definitions": "A level is the Fermi level at which two relaxed charges are equal in energy, whatever barrier lies between them. A vertical level keeps the atoms of its first charge, and has no attraction between electron and hole. Each method's edges are its own highest filled and lowest empty levels of the same cell with nothing added. They can be tail states, and they and the film's own traps can lie on the miscoordinated atoms that a fast quench leaves. U is the level at which a charge gains an electron less that at which it loses one. It is given only at sites where every carrier is on or beside the defect, and the spin on the P changes in both steps with no bond between anions made or broken, so its mean needn't be the difference of the mean levels. A carrier counts as spread if under about half of it lies in a sphere of 15 atoms' volume. So small a cell can't hold a shallow, hydrogen-like state. A state with no unpaired electron is spin-restricted. Each method has its own state of each charge, which is the lowest that it found, except that one with a spread carrier has to be 0.7 eV lower to count, and one with a carrier trapped elsewhere 0.5 eV. Charges that weren't tried can be lower, as the film itself can trap further carriers. A bond is any contact within 0.45 Å of the covalent radii's sum that no third atom bridges at over 80°. Formation energies have the Fermi level at the method's own valence edge, and exchange atoms with black P and Si. They leave out what the glass itself gained, where undoing the defect shows a gain. If the P held all the change, its formal valence would be the charge plus 4. An atom's spin or share is that in its Voronoi cell.", "charges_tried": ["+1", "0", "−1"], "site": "2 of 6", "place_angstrom": [3.39, 7.29, 6.86], "bonds_of_the_Si_that_was_there_in_r2scan": "N at 1.69, N at 1.74, N at 1.75, N at 1.75 Å", "the_host_cells_atoms_by_number_of_bonds_in_r2scan": {"N": {"3": 44}, "O": {"2": 21, "3": 1}, "Si": {"4": 43, "5": 1}}, "structure_before_relaxing_made_from_the_r2scan_host": {"lattice_angstrom": [[11.263, -0.016, 0.034], [-0.017, 10.903, 0.056], [0.034, 0.056, 10.665]], "positions_angstrom": {"N1": [6.02, 0.72, 3.54], "N2": [8.65, 7.94, 7.77], "N3": [4.71, 7.51, 4.01], "N4": [7.74, 3.04, 8.18], "N5": [6.32, 3.41, 5.76], "N6": [2.37, 7.29, 5.45], "N7": [6.5, 10.7, 0.97], "N8": [9.62, 5.68, 1.91], "N9": [10.69, 3.6, 8.2], "N10": [6.73, 6.62, 5.93], "N11": [1.25, 10.53, 1.09], "N12": [2.36, 8.03, 0.31], "N13": [1.79, 3.39, 8.07], "N14": [4.74, 6.95, 9.86], "N15": [2.64, 7.97, 8.29], "N16": [6.69, 5.69, 8.48], "N17": [4.61, 8.49, 6.54], "N18": [7.08, 6.24, 0.83], "N19": [3.99, 10.61, 2.2], "N20": [11.16, 1.14, 9.6], "N21": [6.16, 3.87, 10.51], "N22": [10.05, 3.63, 3.53], "N23": [0.13, 8.1, 6.72], "N24": [7.45, 0.67, 6.04], "N25": [9.88, 1.01, 4.5], "N26": [3.45, 3.3, 0.99], "N27": [0.91, 2.76, 0.24], "N28": [10.05, 10.53, 7.37], "N29": [9.3, 9.41, 5.38], "N30": [0.41, 9.38, 9.29], "N31": [7.08, 8.58, 10.02], "N32": [9.05, 10.04, 9.87], "N33": [0.37, 3.45, 5.36], "N34": [3.88, 5.75, 7.33], "N35": [4.93, 4.99, 4.56], "N36": [2.87, 6.47, 2.73], "N37": [0.07, 6.18, 4.13], "N38": [4.34, 9.75, 10.13], "N39": [4.14, 2.52, 3.79], "N40": [4.3, 4.11, 8.98], "N41": [4.5, 10.82, 5.25], "N42": [9.05, 2.83, 6.14], "N43": [6.81, 9.15, 4.66], "N44": [0.33, 7.7, 1.61], "O45": [0.87, 5.58, 6.73], "O46": [2.13, 9.99, 6.81], "O47": [8.67, 4.71, 10.08], "O48": [5.34, 8.25, 1.4], "O49": [2.15, 9.01, 3.32], "O50": [10.62, 1.09, 1.84], "O51": [9.45, 7.24, 10.31], "O52": [1.65, 5.37, 0.57], "O53": [4.24, 11.06, 7.78], "O54": [6.55, 0.19, 8.98], "O55": [9.15, 7.69, 3.39], "O56": [7.66, 3.94, 2.01], "O57": [3.64, 3.22, 6.32], "O58": [5.13, 4.85, 2.14], "O59": [8.9, 5.35, 7.1], "O60": [8.79, 10.11, 2.89], "O61": [8.21, 1.54, 2.19], "O62": [2.38, 0.68, 3.57], "O63": [4.5, 1.57, 9.88], "O64": [5.68, 2.27, 1.63], "O65": [7.86, 5.13, 4.17], "O66": [1.39, 3.97, 2.74], "Si67": [9.17, 3.78, 7.54], "Si68": [4.98, 9.83, 1.1], "Si69": [5.76, 7.96, 5.31], "Si70": [3.78, 10.08, 6.59], "Si71": [7.27, 4.25, 9.29], "Si72": [7.35, 10.28, 10.2], "Si73": [10.47, 6.95, 2.75], "Si74": [2.31, 10.43, 2.49], "Si75": [4.16, 0.69, 3.67], "Si76": [7.44, 2.35, 6.53], "Si77": [3.55, 8.22, 9.74], "Si78": [7.74, 6.49, 7.34], "Si79": [1.84, 6.79, 1.35], "Si80": [8.65, 8.37, 9.45], "Si81": [8.77, 5.95, 0.44], "Si82": [2.97, 7.76, 3.92], "Si83": [6.52, 4.7, 1.21], "Si84": [4.6, 3.12, 10.29], "Si85": [6.26, 10.78, 5.0], "Si86": [4.7, 3.4, 5.12], "Si87": [1.82, 3.86, 1.15], "Si88": [8.44, 8.99, 4.02], "Si89": [8.8, 4.58, 2.96], "Si90": [10.44, 10.63, 9.03], "Si91": [3.3, 4.08, 7.65], "Si92": [0.54, 2.77, 9.19], "Si93": [6.69, 1.04, 2.08], "Si94": [9.17, 0.13, 5.87], "Si95": [4.92, 0.19, 9.16], "Si96": [4.42, 5.98, 3.3], "Si97": [4.96, 5.7, 8.7], "Si98": [6.57, 5.06, 5.15], "Si99": [0.39, 1.11, 0.57], "Si100": [9.43, 0.71, 2.86], "Si101": [6.05, 7.44, 0.16], "Si102": [0.29, 4.42, 3.88], "Si103": [0.62, 4.0, 6.96], "Si104": [0.92, 8.96, 0.34], "Si105": [0.73, 6.83, 5.68], "Si106": [1.29, 8.92, 7.8], "Si107": [9.85, 8.82, 6.84], "Si108": [4.48, 3.11, 2.29], "Si109": [10.15, 2.64, 4.91], "P110": [3.39, 7.29, 6.86]}}, "gap_in_hse06_ev": 4.63, "gap_in_r2scan_ev": 3.67, "levels": [{"charges": "+1/0", "above_valence_edge_in_hse06_ev": 3.26, "below_conduction_edge_in_hse06_ev": 1.37, "above_valence_edge_in_r2scan_ev": 2.55, "notes_on_hse06": ["Here a carrier lies mainly on the film's atoms beyond the defect's first neighbours at charge 0, in a trap that the film has anyway or that the defect made."]}, {"charges": "0/−1", "above_valence_edge_in_hse06_ev": 3.09, "below_conduction_edge_in_hse06_ev": 1.53, "above_valence_edge_in_r2scan_ev": 2.51, "notes_on_hse06": ["Here a carrier lies mainly on the film's atoms beyond the defect's first neighbours at charge 0 and −1, in a trap that the film has anyway or that the defect made."]}, {"charges": "+1/−1", "above_valence_edge_in_hse06_ev": 3.17, "below_conduction_edge_in_hse06_ev": 1.45, "above_valence_edge_in_r2scan_ev": 2.53, "notes_on_hse06": ["Here a carrier lies mainly on the film's atoms beyond the defect's first neighbours at charge −1, in a trap that the film has anyway or that the defect made."]}], "states_in_hse06": [{"charge": "+1", "unpaired_electrons": 0, "lowest_of_the_charges_tried_at_fermi_levels": "below 3.17 eV", "formation_energy_in_r2scan_ev": 0.49, "correction_included_in_hse06_ev": 0.27, "bonds_of_the_added_P": "N at 1.61, N at 1.65, N at 1.67, N at 1.67 Å", "unpaired_electrons_tried_in_either_method": [0], "starts": {"HSE06": 1, "r²SCAN": 8}, "largest_force_ev_per_angstrom": 0.011}, {"charge": "0", "unpaired_electrons": 1, "carriers": "some trapped elsewhere in the film", "formation_energy_in_r2scan_ev": 3.03, "bonds_of_the_added_P": "N at 1.60, N at 1.65, N at 1.66, N at 1.69 Å", "atoms_with_most_spin": [{"atom": "Si104", "spin": 0.65, "from_the_added_atom_angstrom": 5.5, "bonds": "N at 1.76, N at 1.76, N at 1.77 Å"}], "other_minima": [{"uncorrected_energy_over_this_in_hse06_ev": 1.42, "unpaired_electrons": 1, "carriers": "on or beside the defect"}], "unpaired_electrons_tried_in_either_method": [1], "starts": {"HSE06": 2, "r²SCAN": 12}, "largest_force_ev_per_angstrom": 0.008, "relaxed_positions_of_atoms_that_moved_over_0.15_angstrom": {"N5": [6.21, 3.45, 5.86], "N6": [2.5, 7.18, 5.47], "N7": [6.42, 10.74, 0.82], "N8": [9.53, 5.81, 2.0], "N11": [1.29, 10.5, 1.28], "N12": [2.18, 7.96, 0.28], "N13": [1.81, 3.21, 8.08], "N15": [2.55, 8.08, 8.12], "N20": [11.28, 0.98, 9.62], "N23": [0.16, 7.8, 6.39], "N25": [9.7, 1.06, 4.48], "N28": [9.81, 11.8, 7.39], "N29": [9.4, 9.57, 5.72], "N30": [-0.22, 9.47, 8.1], "N32": [8.92, 10.16, 9.62], "N33": [0.31, 3.27, 5.33], "N37": [0.2, 5.93, 4.12], "N38": [4.17, 9.8, 10.12], "N42": [8.87, 3.11, 6.0], "N43": [6.94, 9.15, 4.83], "N44": [0.42, 7.61, 1.93], "O45": [1.14, 5.3, 6.65], "O46": [2.11, 9.89, 6.36], "O49": [2.28, 9.02, 3.42], "O51": [9.42, 7.4, 10.43], "O53": [3.91, 10.98, 7.78], "O54": [6.33, 0.13, 8.81], "O55": [9.4, 7.66, 3.86], "O57": [3.5, 3.38, 6.25], "O59": [8.94, 5.36, 7.26], "O60": [8.89, 10.0, 3.04], "O61": [8.22, 1.41, 2.05], "O62": [2.49, 0.67, 3.71], "O63": [4.42, 1.64, 9.75], "O66": [1.45, 3.77, 2.76], "Si72": [7.23, 10.32, 10.02], "Si73": [10.51, 6.86, 2.97], "Si77": [3.39, 8.26, 9.73], "Si88": [8.63, 9.02, 4.32], "Si90": [10.24, 10.92, 8.69], "Si94": [9.12, 0.33, 5.99], "Si95": [4.72, 0.2, 9.1], "Si102": [0.32, 4.2, 3.85], "Si103": [0.64, 3.77, 6.93], "Si104": [0.78, 8.9, 0.76], "Si105": [0.88, 6.52, 5.59], "Si106": [1.18, 8.91, 7.31], "Si107": [10.02, 8.59, 6.97]}}, {"charge": "−1", "unpaired_electrons": 0, "carriers": "some trapped elsewhere in the film", "lowest_of_the_charges_tried_at_fermi_levels": "above 3.17 eV", "formation_energy_in_r2scan_ev": 5.55, "correction_included_in_hse06_ev": 0.42, "bonds_of_the_added_P": "N at 1.60, N at 1.66, N at 1.66, N at 1.69 Å", "trapped_pairs": [{"what": "a pair of electrons", "mainly_on": [{"atom": "Si104", "share": 0.55, "from_the_added_atom_angstrom": 5.4, "bonds": "N at 1.87, N at 1.89, N at 1.90 Å"}]}], "unpaired_electrons_tried_in_either_method": [0, 2], "starts": {"HSE06": 1, "r²SCAN": 21}, "largest_force_ev_per_angstrom": 0.028, "relaxed_positions_of_atoms_that_moved_over_0.15_angstrom": {"N5": [6.22, 3.45, 5.86], "N6": [2.51, 7.18, 5.47], "N7": [6.43, 10.74, 0.81], "N8": [9.52, 5.81, 2.0], "N11": [1.35, 10.55, 1.27], "N12": [2.2, 7.98, 0.3], "N13": [1.81, 3.21, 8.08], "N15": [2.55, 8.09, 8.12], "N20": [11.3, 0.99, 9.62], "N23": [0.17, 7.79, 6.38], "N25": [9.71, 1.06, 4.46], "N28": [9.82, 11.81, 7.38], "N29": [9.41, 9.57, 5.7], "N30": [-0.22, 9.5, 8.04], "N32": [8.91, 10.17, 9.58], "N33": [0.31, 3.27, 5.33], "N37": [0.2, 5.92, 4.13], "N38": [4.19, 9.79, 10.13], "N42": [8.87, 3.12, 6.0], "N43": [6.95, 9.15, 4.83], "N44": [0.43, 7.63, 1.95], "O45": [1.16, 5.3, 6.64], "O46": [2.12, 9.88, 6.35], "O49": [2.31, 9.03, 3.44], "O51": [9.41, 7.36, 10.39], "O53": [3.91, 10.98, 7.78], "O54": [6.32, 0.14, 8.81], "O55": [9.39, 7.66, 3.84], "O57": [3.52, 3.38, 6.26], "O59": [8.94, 5.36, 7.26], "O60": [8.88, 10.01, 3.03], "O61": [8.23, 1.42, 2.04], "O62": [2.53, 0.67, 3.72], "O63": [4.42, 1.64, 9.75], "O66": [1.46, 3.77, 2.77], "Si72": [7.24, 10.32, 10.0], "Si73": [10.53, 6.87, 2.95], "Si77": [3.37, 8.26, 9.76], "Si88": [8.64, 9.02, 4.31], "Si90": [10.26, 10.92, 8.69], "Si94": [9.14, 0.33, 5.98], "Si95": [4.72, 0.19, 9.1], "Si102": [0.33, 4.21, 3.85], "Si103": [0.64, 3.77, 6.93], "Si104": [0.62, 8.95, 0.59], "Si105": [0.89, 6.52, 5.59], "Si106": [1.18, 8.91, 7.3], "Si107": [10.02, 8.6, 6.95]}}]}